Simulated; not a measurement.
{"formula": "Sr5O(PO4)3", "space_group": "P6_3/m", "property": "orbital make-up of the electronic states", "method": {"name": "r²SCAN, with Löwdin's projections of the states", "program": "our DFT code", "known_error": "In our tests on 61 crystals, our DFT code and VASP agreed within 0.05 eV on a centre and 1 point on a share nine times in ten, but another choice of orbitals often changes a share by 10 to 60% of itself, and typically moves a centre by 0.1 eV, or by 0.3 for an early metal's d and 0.7 for a metal's p."}, "notes": ["Our DFT code projects the states on free atoms' orbitals, made orthogonal by Löwdin's method, and our own script averages over energy, so counts and shares are approximate.", "A shell's centre is the mean energy of the middle 80% of its filled states, over all its element's atoms, and its marks are the means around their 10% and 90% points. Its count includes its share of the bonds, so a formally empty shell has one too.", "What a shell has below the lowest energy that is counted, as in the 2s bands of N, O and F, is left out, so its count can be short.", "Energies are from the valence-band top, and states are counted down to −12 eV. A shell may have gaps between its marks, so its centre is a mean and needn't be a level. Weight in a distant band can pull a mark far out, and the centre too.", "The shares of the highest filled and the lowest empty state are means over any states that are degenerate with them. Those within 0.3 eV can differ, since a flatter band nearby can outweigh that state.", "The rest of the states lies in shells that aren't named, such as most elements' outer s, or in no orbital, as between the atoms. Most metals' empty p shells aren't projected on, so their neighbours' counts and shares take in part of that weight.", "The empty d shell of Sr is projected on for the shares, and not for the counts.", "The d shell of Sr is wide enough to take in part of the neighbours' states, so its weight in the filled states can be too high.", "The remaining notes are on the crystal's structure and ground state.", "Where the moments lie on non-metals, the gap in r²SCAN can be far narrower than a hybrid functional's.", "r²SCAN can choose the wrong magnetic order, or give one to a crystal that really has none."], "structure": {"cell": {"a": 9.789, "c": 7.291}, "sites": [["Sr", "4f", "1/3", "2/3", 0.0002], ["Sr", "6h", 0.0143, 0.2606, 0.25], ["P", "6h", 0.401, 0.3669, 0.25], ["O", "2a", 0, 0, 0.25], ["O", "6h", 0.1463, 0.6658, 0.25], ["O", "6h", 0.5388, 0.1221, 0.25], ["O", "12i", 0.0862, 0.3468, 0.5784]], "relaxed_in": "r²SCAN", "starting_structure": "a calculated one from the Alexandria database"}, "values": {"filled_shells": {"P 3p": {"electrons_per_atom": 1.0, "centre_eV": -4.47, "lower_mark_eV": -4.9, "upper_mark_eV": -3.1}, "O 2p": {"electrons_per_atom": 5.1, "centre_eV": -2.06, "lower_mark_eV": -5.0, "upper_mark_eV": -0.2}}, "shares_within_0.3_eV_of_the_valence_band_top_percent": {"O 2p": 96, "Sr 4d": 2, "the rest": 2}, "shares_within_0.3_eV_of_the_conduction_band_bottom_percent": {"O 2p": 87, "Sr 4d": 11, "the rest": 2}, "shares_of_the_highest_filled_state_percent": {"O 2p": 98, "Sr 4d": 1, "the rest": 1}, "shares_of_the_lowest_empty_state_percent": {"O 2p": 86, "Sr 4d": 11, "the rest": 3}}, "ground_state": {"method": "r²SCAN", "program": "our DFT code", "energy_above_hull_meV_per_atom": 23, "magnetic_order": "antiferromagnetic"}, "run_times": {"this_property": ["Our DFT code, r²SCAN single point with density of states, 2 runs (42 atoms, 36 k-points, 392-point k-mesh for the density of states, spin-polarised): 3.2 to 4.0 min each on 16 vCPUs (AMD EPYC).", "Of these, the runs added for the analysis of the shells (methods run: r²SCAN) used 64 vCPU-minutes.", "Of these, the runs added for the analysis of the band edges (methods run: r²SCAN) used 52 vCPU-minutes.", "A calculation may also rest on runs that weren't added for it."]}}